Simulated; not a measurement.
{"formula": "Nb2PdAl3", "space_group": "P6_3/mmc", "property": "Bader charges", "method": {"name": "r²SCAN, with Bader's analysis of the density", "program": "our DFT code", "known_error": "In our tests on over 100 crystals, our DFT code's and VASP's mean charges of an element differed by 0.01 e in the median, and by about 0.3 e at most, in perchlorates, where our DFT code's match a calculation with all the electrons."}, "notes": ["A Bader charge is not an oxidation state: in a salt it's usually smaller, and in an alloy it also counts how the atoms share the space.", "Our own script averages the atoms' charges, and gives any maximum of the density on a bond between two like atoms of a non-metal or metalloid to those atoms.", "Electrons between the atoms, as in an electride, count as an atom's unless the density has a maximum there."], "values": {"mean_charges_e": {"Nb": 0.51, "Pd": -3.0, "Al": 0.66}, "mean_basin_volumes_Å3": {"Nb": 17.4, "Pd": 25.6, "Al": 11.1}}, "structure": {"cell": {"a": 5.213, "c": 7.952}, "sites": [["Nb", "4f", "1/3", "2/3", 0.0724], ["Pd", "2a", 0, 0, 0], ["Al", "6h", 0.8291, 0.6582, 0.25]], "relaxed_in": "r²SCAN", "starting_structure": "a calculated one from the Open Quantum Materials Database"}, "ground_state": {"method": "r²SCAN", "program": "our DFT code", "energy_above_hull_meV_per_atom": 0, "magnetic_order": "none"}, "run_times": {"this_property": ["Our DFT code, r²SCAN single point with Bader charges (12 atoms, 700 k-points): 40 s on 4 vCPUs (AMD EPYC)."]}}